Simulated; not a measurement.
{"formula": "Y2NiIrGa4", "space_group": "Amm2", "property": "Mössbauer parameters", "of": {"nucleus": "193Ir"}, "method": {"name": "r²SCAN", "program": "dft", "known_error": "These runs use's own PAW data, which differ from the ground state's."}, "notes": ["Spin–orbit coupling is left out, which can move the gradients at and beside Ir. In our tests it moved some heavy elements' by next to nothing, and Bi's in Bi₂Se₃ by over half."], "structure": {"cell": {"a": 6.728, "b": 4.15, "c": 10.185}, "sites": [["Y", "2a", 0, 0, 0], ["Y", "2b", 0.5, 0, 0.1467], ["Ni", "2a", 0, 0, 0.2823], ["Ir", "2b", 0.5, 0, 0.862], ["Ga", "4c", 0.1877, 0, 0.7152], ["Ga", "4c", 0.2961, 0, 0.4273]], "relaxed_in": "r²SCAN", "starting_structure": "a calculated one from the Open Quantum Materials Database"}, "values": {"sites": {"Ir": {"isomer_shift_mm_per_s": 0.47, "quadrupole_splitting_mm_per_s": 1.18, "Vzz_1e21_V_per_m2": 7.63, "asymmetry": 0.11, "Vzz_axis": "along a"}}}, "ground_state": {"method": "r²SCAN", "program": "dft", "energy_above_hull_meV_per_atom": 15, "magnetic_order": "none"}, "notes_on_the_results": {"notes": ["The parameters are for atoms at rest. Velocities are for the γ ray of 73 keV. The splitting has the sign of eQVzz, for the ground level's tabulated quadrupole moment Q of +751 mb (Stone, IAEA, INDC(NDS)-0833, 2021).", "By Löwdin's projections in the DFT code, Ir's d orbitals hold 8.10 electrons, and dxy + dx²−y² − (dxz + dyz)/2 − dz² is +0.10, with z along the axis of Vzz. These counts move charge from anions to cations, so they compare only between sites with like neighbours, and to about 0.03 electron. A positive imbalance makes Vzz more positive, but uneven p orbitals, which aren't counted, often outweigh it.", "The isomer shift is against Ir metal, from the density at the nucleus by a straight line that is fitted to the measured shifts of 7 sites. So few sites make the known error itself unsure, and five of them are complex ions, which we calculated in salts of our own choice."]}, "run_times": {"this_property": ["r²SCAN single point with electric field gradients (8 atoms, 2,880 k-points): 3.0 min on 4 vCPUs (Intel Xeon).", "r²SCAN single point with electric field gradients on a coarser k-mesh as a check (8 atoms, 1,344 k-points): 85 s on 4 vCPUs (Intel Xeon).", "r²SCAN single point (8 atoms, 600 k-points): 53 s on 4 vCPUs (AMD EPYC).", "Together these used 21 vCPU-minutes."]}}